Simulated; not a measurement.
{"formula": "GaSe", "space_group": "P-6m2", "property": "point defect", "of": {"defect": "O on Se's site", "site": ["Se", "2i", "2/3", "1/3", 0.1478]}, "method": {"name": "HSE06 supercell at one k-point, with the atoms held where r²SCAN+rVV10 left them after a search in PBEsol, and corrected for its size", "program": "VASP 6.6.1, with our DFT code for the band gap and the permittivities, and pydefect 0.10.1 for the correction", "known_error": "This sort of defect wasn't checked systematically, but donors' levels deeper than 0.1 eV were 0.3 eV from measured ones on average, and anion vacancies' 0.5 eV."}, "notes": ["An electron that might trap itself beside it wasn't sought. Only the nearest neighbours are listed, so longer bonds may be left out.", "The remaining notes are on the crystal's structure and ground state.", "The gap in r²SCAN+rVV10 is typically 20 to 30% too narrow, by our tests."], "caution": "Some of these results are doubtful; see the notes after them.", "values": {"host_band_gap_eV": 1.84, "stable_charges": [0], "transition_levels": []}, "structure": {"cell": {"a": 3.755, "c": 16.06}, "sites": [["Ga", "2g", 0, 0, 0.0757], ["Ga", "2h", "1/3", "2/3", 0.4243], ["Se", "2g", 0, 0, 0.3523], ["Se", "2i", "2/3", "1/3", 0.1478]], "relaxed_in": "r²SCAN+rVV10", "starting_structure": "a measured one from the Crystallography Open Database"}, "ground_state": {"method": "r²SCAN+rVV10", "program": "our DFT code", "energy_above_hull_meV_per_atom": 0, "magnetic_order": "none"}, "notes_on_the_results": {"notes": ["Charges from +2 to −2 were calculated, in a supercell of 56 atoms whose images lie 9.9 Å apart. There, at one mean-value k-point, away from Γ, VASP relaxed 18 defect structures with PBEsol, and then, with r²SCAN+rVV10, the best at each charge that the defect held. A relaxation stops, often at its first step in the second functional, once it is predicted to gain under 4 meV more in the first or 8 meV in the second, and that gain is counted. One that runs out of steps may have up to 50 meV left. The size correction (after Kumagai and Oba) uses a static permittivity taken as 6.1 to 10.4 by axis. In our DFT code's perturbation theory with r²SCAN a polar vibration is too near zero in frequency to fix the permittivity, and that vibration is taken as real and very soft. Of two sites it is on the one that is lowest at a charge of 0, by 0.00 eV in PBEsol. Its other charges were started only there, and on another site its levels may differ.", "VASP then ran HSE06 on three of the defect's structures and on the perfect cell, with the atoms held. Those are the states that were stable in r²SCAN or might become so, and the hybrid hasn't tested any other charge. The valence-band top is the perfect cell's highest level, moved by r²SCAN's step from its k-point to the true top, and the gap of 1.8 eV is HSE06's by our DFT code.", "The defect is neutral at every Fermi level, with no level found in the gap. No positive state was found to be stable in the gap. No negative state was found to be stable in the gap (though the crossing (0/−1) lies only 0.14 eV inside the conduction band).", "Counting from the valence-band top, the study from r²SCAN+rVV10's energies, in the same gap, has no level in the gap.", "At a charge of 0, it has 3 Ga at 1.98 Å, where Se had 3 Ga at 2.46 Å, and lies 0.7 Å off the site."]}, "run_times": {"this_property": ["Our DFT code, r²SCAN single point, 2 runs (8 atoms): 8 s (72 k-points) and 13 s (300 k-points) on 4 vCPUs (AMD EPYC).", "Our DFT code, r²SCAN single point with band energies, 3 runs (8 atoms): from 9 s (128 k-points, bands at 4 k-points) to 17 s (72 k-points, bands at 56 k-points) on 4 vCPUs (AMD EPYC), summing to 36 s.", "Our DFT code, HSE06 single point with band energies (8 atoms, 98 k-points, bands at 3 k-points): 63 s on 16 vCPUs (AMD EPYC).", "Our DFT code, r²SCAN DFPT Γ-point phonons, permittivity and Born charges with their ground state (8 atoms, 128 k-points, 432-point k-mesh for the density and further k-points of its own for the field's response): 59 s on 16 vCPUs (AMD EPYC).", "pydefect, finite-size charge corrections, 19 runs: 2 s each on 4 vCPUs, summing to 38 s.", "Its runs, timed or not, include those on the perfect crystal, and the semilocal search for the defect's structures."]}}